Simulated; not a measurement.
{"formula": "GdYO2Se", "space_group": "P3m1", "property": "band gap", "method": {"name": "HSE06, without phonons or spin–orbit coupling", "program": "dft", "known_error": "In our tests on 150 semiconductors to which it gave 1 to 4 eV, HSE06 missed the measured gap by 0.3 eV on average, and was up to about 1 eV too narrow in ionic ones."}, "notes": ["Whether the gap is direct is judged in the zone of the magnetic cell, which is twice as large as the crystal's primitive cell and folds its bands.", "HSE06 with spin–orbit coupling isn't set up here for magnets.", "The remaining notes are on the crystal's structure and ground state.", "r²SCAN can choose the wrong magnetic order, or give one to a crystal that really has none."], "structure": {"cell": {"a": 3.862, "c": 6.839}, "sites": [["Gd", "1a", 0, 0, 0], ["Y", "1b", "1/3", "2/3", 0.4189], ["O", "1a", 0, 0, 0.3373], ["O", "1b", "1/3", "2/3", 0.087], ["Se", "1c", "2/3", "1/3", 0.707]], "relaxed_in": "r²SCAN", "starting_structure": "a calculated one from the Open Quantum Materials Database"}, "values": {"band_gap_eV": 3.2, "gap_type": "indirect", "least_direct_gap_eV": 3.38, "band_gap_with_spin_orbit_eV": null}, "ground_state": {"method": "r²SCAN", "program": "dft", "energy_above_hull_meV_per_atom": 2, "band_gap_eV": 2.56, "magnetic_order": "antiferromagnetic"}, "run_times": {"this_property": ["HSE06 single point with band energies (10 atoms, 48 k-points, bands at 3 k-points, spin-polarised): 41 s on 16 vCPUs (AMD EPYC)."]}}